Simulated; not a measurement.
{"formula": "Na2CdTiF8", "space_group": "Cmmm", "property": "effective masses", "method": {"name": "r²SCAN without spin–orbit coupling or phonons, as the bare bands' conductivity masses, averaged over each edge's carriers at 300 K", "program": "The DFT code and BoltzTraP2 26.3.1"}, "notes": ["A carrier's mass is the harmonic mean over directions.", "The distance to the next band is the least at one k-point, among the states within 0.1 eV of the edge.", "A density-of-states mass gives the effective density of states at 300 K, and can lie under the conductivity mass where a band isn't parabolic.", "Values are capped at 50 mₑ. A heavier mass is only rough, and the interpolation's noise can make it far too light.", "Coordinates of k are in the reciprocal axes of the conventional cell.", "The remaining notes are on the crystal's structure and ground state.", "The gap of a halide in r²SCAN is typically 25 to 35% too narrow, by our tests."], "caution": "Some of these results are doubtful; see the notes after them.", "structure": {"cell": {"a": 6.906, "b": 7.12, "c": 6.835}, "sites": [["Na", "4k", 0, 0, 0.2515], ["Cd", "2b", 0.5, 0, 0], ["Ti", "2c", 0.5, 0, 0.5], ["F", "4g", 0.203, 0, 0], ["F", "4h", 0.2304, 0, 0.5], ["F", "8n", 0, 0.3191, 0.2987]], "relaxed_in": "r²SCAN", "starting_structure": "a calculated one from the Alexandria database"}, "values": {"electron_mass_mₑ": 30, "electron_masses_by_direction_mₑ": {"along c": 13, "along a": "over 50", "along b": "over 50"}, "electron_density_of_states_mass_mₑ": 15, "effective_density_of_conduction_states_at_300_K_per_cm3": 1.5e+21, "conduction_bottom_at": "Γ", "distance_to_the_next_conduction_band_eV": 0.13, "hole_mass_mₑ": 1.9, "hole_masses_by_direction_mₑ": {"along a": 1.1, "along c": 1.6, "along b": "over 50"}, "hole_density_of_states_mass_mₑ": 6.0, "effective_density_of_valence_states_at_300_K_per_cm3": 3.7e+20, "valence_top_at": "zone-boundary point k = (0.5, 0.5, 0.5)", "distance_to_the_next_valence_band_eV": 0.34}, "ground_state": {"method": "r²SCAN", "program": "dft", "energy_above_hull_meV_per_atom": 62, "magnetic_order": "none"}, "notes_on_the_results": {"notes": ["Electrons, whose edge lies at Γ: 13.3 mₑ along c, 57 along a and 130 along b, with a harmonic mean of 29.9. Their density-of-states mass, with all bands and valleys, is 15.2 mₑ. At the edge's own wavevector, the next band lies 0.24 eV higher. Among the states within 0.1 eV of the edge, that vertical distance falls to about 0.13 eV.", "Holes, whose edge lies at the zone-boundary point k = (0.5, 0.5, 0.5): 1.09 mₑ along a, 1.58 along c and 850 along b, with a harmonic mean of 1.94. Their density-of-states mass, with all bands and valleys, is 5.96 mₑ. At the edge's own wavevector, the next band lies 0.61 eV lower. Among the states within 0.1 eV of the edge, that vertical distance falls to about 0.34 eV."], "on_the_method": {"known_error": "We have no test on bands as narrow as its electrons', whose masses depend strongly on the functional, and whose real carriers often hop as small polarons, while in our tests the holes' masses of nine semiconductors were 13% off HSE06's."}}, "run_times": {"this_property": ["r²SCAN single point with band energies (12 atoms, 72 k-points, bands at 62 k-points): 14 s on 4 vCPUs (Intel Xeon).", "r²SCAN single point with band energies, 4 runs (12 atoms, 72 k-points): from 5 s (bands at 257 k-points) to 20 s (bands at 289 k-points) on 16 vCPUs, summing to 43 s.", "BoltzTraP2, band interpolation and Boltzmann transport (12 atoms, 5 bands, 568 irreducible k-points): 7 s on 4 vCPUs (AMD EPYC).", "Together these used 13 vCPU-minutes."]}}